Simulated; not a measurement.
{"material": "YPd2Al", "space_group": "P6_3/mmc (194)", "method": "Plane-wave PAW DFT in our DFT code, on a perfect, fully ordered crystal, which may really be disordered, or stable only at another pressure or temperature. The main method, r²SCAN, relaxed it at 0 K within its space group, and searched its primitive cell for a lower electronic or magnetic state. Its Fermi surface is in r²SCAN, PBEsol, LAK (the meta-GGA of Lebeda, Aschebrock and Kümmel), HSE06 and r²SCAN with spin–orbit coupling, all from that structure and any moments, with no further search. Spin–orbit coupling is left out unless it's named. The interpolated bands were cut into sheets at a row of energies, for a thermal mean at 295 K, and Chambers's formula was summed over the electrons' semiclassical orbits on them, without magnetic breakdown. Except in any section on phonons, the scattering isn't calculated. Every state is assumed to have either the same mean free path λ or the same relaxation time, whose size then cancels from the weak-field Hall coefficient. In LAK, HSE06 and r²SCAN with spin–orbit coupling the sheets are the program's coarser ones, since the run with the usual ones failed. The Hall tensors for assumed scattering in LAK, HSE06 and r²SCAN with spin–orbit coupling, at 295 K, and any bands' parts of them, come instead from further runs, in which our own code summed the weak-field limit of Chambers's formula over the sheets' triangles, with no orbits. Those sheets were cut at the usual accuracy.", "definitions": "The Hall tensor R is that of E = (R B) × J, and is negative for electrons. Its mean is a third of its trace. The Hall density is 1/|eR|, from that mean, and counts the carriers only for a single round pocket. ρλ is the resistivity times an equal path, and its mean is that of the mean conductivity. The Hall mobility is the size of the mean R over the mean resistivity, so in an anisotropic metal it mixes directions. It's left out where the anisotropy is extreme, or puts it above the mobility for every choice of axes. The ballistic conductance is per area of the named plane. x lies along a, y in the plane of a and b, and z at right angles to both.", "tests": "Our tests, as shares of a Hall tensor's largest component (or of 0.5e-10 m³/C, if that is more), for assumed scattering: in the main method, finer meshes and sheets moved about 4,000 metals' tensors at 0 K by a median 0.3%, about one in 100 by over 10%, and the worst by 56%. Our own sum over the triangles stands in for the orbits where the usual sheets failed, where ρλ differs over tenfold between directions, or where the tensors at 0 and 295 K lie very far apart. In PBEsol, VASP with BoltzTraP2 repeated 131 cells of up to 8 atoms within a median 2.5% for equal paths and 5% for equal times, though a tenth were over about 20% off, and the worst 73%. The finer settings moved the mean transverse magnetoresistance at 100 T nm by a median 0.3% of itself and up to 20%, where it's over 0.001%. HSE06's k-mesh is twice as coarse as the others', and neither it nor the phonons' meshes were tested.", "lab_check": "Our Hall coefficients missed their lab check, which was fixed beforehand for equal paths. In 15 nonmagnetic compounds at room temperature, two of them silicides and none an aluminide, the main method's differed from the measured ones by a median 59%, with one sign wrong, and 5 of 14 elements' signs were wrong too. For equal times the compounds' differed by 57%, with no sign wrong. With the phonons' own scattering they differed by 39%, with no sign wrong, in the 14 that gave a value. Most of the measurements are of films or were read off figures, and three doubtful ones were left out. Other studies of three of our worst misses, which we looked for only afterwards, differ from those used by up to tenfold and lie nearer to ours, so these figures may overstate our errors up to twofold.", "doubts": ["Some of these results are doubtful; see the notes after them."], "with_the_phonons'_scattering": "Its phonons weren't calculated, so its stability is unchecked too.", "Hall_coefficient_at_295_K_for_assumed_scattering_1e-10_m3_C": {"r²SCAN": {"equal_mean_free_paths": {"field along a": -1.14, "field along c": -0.004, "mean": -0.759}, "equal_relaxation_times": {"field along a": 0.322, "field along c": 0.419, "mean": 0.354}}, "PBEsol": {"equal_mean_free_paths": {"field along a": -0.99, "field along c": -0.266, "mean": -0.749}, "equal_relaxation_times": {"field along a": 0.265, "field along c": 0.368, "mean": 0.3}}, "LAK": {"equal_mean_free_paths": {"field along a": -0.762, "field along c": -0.086, "mean": -0.536}, "equal_relaxation_times": {"field along a": 0.339, "field along c": 0.348, "mean": 0.342}}, "HSE06": {"equal_mean_free_paths": {"field along a": -1.21, "field along c": -0.114, "mean": -0.845}, "equal_relaxation_times": {"field along a": 0.092, "field along c": 0.295, "mean": 0.159}}, "r²SCAN with spin–orbit coupling": {"equal_mean_free_paths": {"field along a": -1.06, "field along c": 0.036, "mean": -0.697}, "equal_relaxation_times": {"field along a": 0.262, "field along c": 0.455, "mean": 0.326}}}, "its_mean_for_equal_paths": {"sign": "All 5 methods with a value have it negative, though they share that assumption.", "range_across_methods_1e-10_m3_C": 0.309, "as_percent_of_their_mean_size": 43.0, "equal_times_give_the_opposite_sign_in": ["r²SCAN", "PBEsol", "LAK", "HSE06", "r²SCAN with spin–orbit coupling"]}, "by_band_in_r²SCAN_for_equal_paths": {"about": "The bands near the Fermi level, upwards in energy, but for those with next to no part. Two that a screw axis sticks together on a face of the zone count as one.", "bands": [{"percent_of_the_conductivity": 1.2, "part_of_the_mean_Hall_coefficient_1e-10_m3_C": 0.48}, {"percent_of_the_conductivity": 39.4, "part_of_the_mean_Hall_coefficient_1e-10_m3_C": 1.38}, {"percent_of_the_conductivity": 59.4, "part_of_the_mean_Hall_coefficient_1e-10_m3_C": -2.62}]}, "magnetoresistance": {"about": "The rise of the resistivity in a field, in % and to no finer than 0.001, for equal paths. It depends only on the field times the path. A mean is over fields and currents along x, y and z. These values have no lab check.", "transverse_mean": {"r²SCAN": {"100 T nm": 2.3, "1000 T nm": 44.0}, "PBEsol": {"100 T nm": 2.2, "1000 T nm": 44.0}, "LAK": {"100 T nm": 2.4, "1000 T nm": 45.0}, "HSE06": {"100 T nm": 2.3, "1000 T nm": 44.0}, "r²SCAN with spin–orbit coupling": {"100 T nm": 3.1, "1000 T nm": 63.0}}, "longitudinal_mean": {"r²SCAN": {"100 T nm": 1.2, "1000 T nm": 17.0}, "PBEsol": {"100 T nm": 1.2, "1000 T nm": 18.0}, "LAK": {"100 T nm": 1.2, "1000 T nm": 18.0}, "HSE06": {"100 T nm": 1.2, "1000 T nm": 17.0}, "r²SCAN with spin–orbit coupling": {"100 T nm": 1.0, "1000 T nm": 14.0}}, "in_r²SCAN_at_100_T_nm": {"field along x": {"current along x": 1.3, "current along y": 2.6, "current along z": 2.2}, "field along y": {"current along x": 2.6, "current along y": 1.2, "current along z": 2.2}, "field along z": {"current along x": 2.1, "current along y": 2.1, "current along z": 1.0}}}, "Fermi_surface": {"r²SCAN": {"rho_lambda_1e-16_ohm_m2": {"along a": 10.5, "along c": 14.9, "mean": 11.6}, "mean_speed_1e5_m_s": 6.36, "ballistic_conductance_1e15_S_m2": {"(0001)": 0.513, "(10-10)": 0.692, "(11-20)": 0.67, "(10-11)": 0.681}}, "PBEsol": {"rho_lambda_1e-16_ohm_m2": {"along a": 10.5, "along c": 15.5, "mean": 11.8}, "mean_speed_1e5_m_s": 6.01, "ballistic_conductance_1e15_S_m2": {"(0001)": 0.504, "(10-10)": 0.69, "(11-20)": 0.668, "(10-11)": 0.674}}, "LAK": {"rho_lambda_1e-16_ohm_m2": {"along a": 10.1, "along c": 15.0, "mean": 11.4}, "mean_speed_1e5_m_s": 6.5, "ballistic_conductance_1e15_S_m2": {"(0001)": 0.517, "(10-10)": 0.714, "(11-20)": 0.691, "(10-11)": 0.7}}, "HSE06": {"rho_lambda_1e-16_ohm_m2": {"along a": 10.1, "along c": 15.4, "mean": 11.4}, "mean_speed_1e5_m_s": 7.24, "ballistic_conductance_1e15_S_m2": {"(0001)": 0.505, "(10-10)": 0.713, "(11-20)": 0.689, "(10-11)": 0.697}}, "r²SCAN with spin–orbit coupling": {"rho_lambda_1e-16_ohm_m2": {"along a": 10.6, "along c": 15.4, "mean": 11.8}, "mean_speed_1e5_m_s": 6.25, "ballistic_conductance_1e15_S_m2": {"(0001)": 0.496, "(10-10)": 0.684, "(11-20)": 0.663, "(10-11)": 0.672}}}, "at_0_K": {"Hall_coefficient_1e-10_m3_C": {"r²SCAN": {"equal_mean_free_paths": {"field along a": -1.24, "field along c": 0.847, "mean": -0.542}, "equal_relaxation_times": {"field along a": 0.206, "field along c": 0.394, "mean": 0.269}}}, "largest_change_of_a_component_with_finer_meshes_and_sheets_in_r²SCAN": {"equal_mean_free_paths": {"1e-10_m3_C": 0.003, "percent_of_the_largest_component": 0.3}, "equal_relaxation_times": {"1e-10_m3_C": 0.004, "percent_of_the_largest_component": 1.0}}}, "copper_calculated_likewise": {"Hall_coefficient_at_295_K_1e-10_m3_C": {"with_the_phonons'_scattering": {"r²SCAN": -0.399, "PBEsol": -0.389, "RPBE": -0.477}, "equal_mean_free_paths": {"r²SCAN": -0.357, "PBEsol": -0.358, "LAK": -0.35, "HSE06": -0.375}, "equal_relaxation_times": {"r²SCAN": -0.452, "PBEsol": -0.453, "LAK": -0.444, "HSE06": -0.472}}, "transverse_magnetoresistance_at_100_T_nm_percent": {"r²SCAN": 0.027, "PBEsol": 0.027, "LAK": 0.027, "HSE06": 0.028}}, "structure_in_r²SCAN": {"conventional_cell": {"lengths_A": [4.3448, 4.3448, 9.1597], "angles_deg": [90.0, 90.0, 120.0]}, "primitive_vectors_A": [[4.3448, 0.0, 0.0], [-2.1724, 3.7627, 0.0], [0.0, 0.0, 9.1597]], "fractional_sites": [["Y", 0.3333, 0.6667, 0.25], ["Y", 0.6667, 0.3333, 0.75], ["Pd", 0.3333, 0.6667, 0.5778], ["Pd", 0.6667, 0.3333, 0.0778], ["Pd", 0.6667, 0.3333, 0.4222], ["Pd", 0.3333, 0.6667, 0.9222], ["Al", 0.0, 0.0, 0.0], ["Al", 0.0, 0.0, 0.5]]}, "notes_on_the_results": {"doubts": ["In HSE06 the program warned of a possible lower state, with a gap or unpaired spins, though true metals can get that warning too. None was searched for.", "The mean Hall coefficient's sign depends on the scattering: r²SCAN's for equal paths is the opposite of that for equal times, and so may be wrong.", "In r²SCAN its bands' parts of the mean Hall coefficient for equal paths nearly cancel, so unequal scattering could change even its sign."]}, "run_times": ["r²SCAN relaxation of the crystal, with a search for lower electronic states, in our DFT code (8 atoms): 89 s on 32 vCPUs (Intel Xeon).", "r²SCAN Fermi sheets at 295 K, with their orbits in a magnetic field, in our DFT code (8 atoms): 675 s on 16 vCPUs (Intel Xeon).", "r²SCAN Fermi sheets at 0 K, with their orbits in a magnetic field, in our DFT code, 2 runs (8 atoms): 57 to 102 s each on 16 vCPUs (AMD EPYC 9755, Intel Xeon).", "PBEsol Fermi sheets at 295 K, with their orbits in a magnetic field, in our DFT code (8 atoms): 607 s on 16 vCPUs (AMD EPYC 9755).", "LAK Fermi sheets at 295 K, with their orbits in a magnetic field, in our DFT code, in which at least one calculation stopped for want of memory: 35 s on 16 vCPUs (AMD EPYC).", "LAK Fermi sheets at 295 K, with their orbits in a magnetic field, in our DFT code (8 atoms): 39 s on 16 vCPUs (AMD EPYC).", "HSE06 Fermi sheets at 295 K, with their orbits in a magnetic field, in our DFT code, in which at least one calculation stopped for want of memory: 231 s on 16 vCPUs (Intel Xeon).", "HSE06 Fermi sheets at 295 K, with their orbits in a magnetic field, in our DFT code (8 atoms): 65 s on 16 vCPUs (AMD EPYC 9755).", "r²SCAN with spin–orbit coupling Fermi sheets at 295 K, with their orbits in a magnetic field, in our DFT code, in which at least one calculation stopped for want of memory: 278 s on 16 vCPUs (Intel Xeon).", "r²SCAN with spin–orbit coupling Fermi sheets at 295 K, with their orbits in a magnetic field, in our DFT code (8 atoms): 154 s on 16 vCPUs (AMD EPYC 9755).", "LAK Fermi sheets at 295 K, for the sum over their triangles, in our DFT code (8 atoms): 311 s on 16 vCPUs (Intel Xeon).", "HSE06 Fermi sheets at 295 K, for the sum over their triangles, in our DFT code (8 atoms): 471 s on 16 vCPUs (AMD EPYC 9755).", "r²SCAN with spin–orbit coupling Fermi sheets at 295 K, for the sum over their triangles, in our DFT code, in which at least one calculation stopped for want of memory: 96 s on 16 vCPUs (Intel Xeon).", "r²SCAN with spin–orbit coupling Fermi sheets at 295 K, for the sum over their triangles, in our DFT code (8 atoms): 869 s on 32 vCPUs (Intel Xeon)."]}